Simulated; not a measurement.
{"formula": "Ba2InZrS5", "space_group": "Cmc2_1", "property": "electric field gradients and quadrupole couplings", "method": {"name": "r²SCAN+rVV10", "program": "dft", "known_error": "In our tests on 74 crystals, none a known magnet or with a U, 83 quadrupole couplings lay typically 10% from the measured ones, but small ones can be far off, and in four salts with nearly degenerate d orbitals Fe's Mössbauer splittings were mostly 1.6 to 3 times too large."}, "notes": ["The gradients are for atoms at rest. Vzz is the tensor's principal value of largest size. A coupling is the size of eQVzz/h, for the isotope's tabulated quadrupole moment Q (Stone, IAEA, INDC(NDS)-0833, 2021). A site's number counts its element's sites in the structure's order.", "Spin–orbit coupling is left out, which can move the gradients at and beside In. In our tests it moved some heavy elements' by next to nothing, and Bi's in Bi₂Se₃ by over half.", "The gradients are those of the magnetic state, whose order, uneven filling of the orbitals or slight distortion can give a site a gradient or an asymmetry that the structure's symmetry forbids. Where it makes a site's atoms differ, the largest is given. An NQR line leaves out the hyperfine field of that order, which would split it.", "The remaining notes are on the crystal's structure and ground state.", "r²SCAN+rVV10 can give a metal moments that are too large, or that the real one lacks, and can choose the wrong order."], "caution": "Some of these results are doubtful; see the notes after them.", "values": {"sites": {"Ba1": {"Vzz_1e21_V_per_m2": -8.71, "asymmetry": 0.21, "isotope": "137Ba", "quadrupole_coupling_size_MHz": 49.7, "highest_NQR_line_MHz": 25.0}, "Ba2": {"Vzz_1e21_V_per_m2": -1.13, "asymmetry": 0.89, "isotope": "137Ba", "quadrupole_coupling_size_MHz": 6.45, "highest_NQR_line_MHz": 3.62}, "In": {"Vzz_1e21_V_per_m2": 13.8, "asymmetry": 0.7, "Vzz_axis": "towards a neighbouring S", "isotope": "115In", "quadrupole_coupling_size_MHz": 258, "highest_NQR_line_MHz": 41.3}, "Zr": {"Vzz_1e21_V_per_m2": 5.27, "asymmetry": 0.29, "isotope": "91Zr", "quadrupole_coupling_size_MHz": 22.4, "highest_NQR_line_MHz": 6.62}, "S1": {"Vzz_1e21_V_per_m2": 7.86, "asymmetry": 0.77, "isotope": "33S", "quadrupole_coupling_size_MHz": 13.2, "highest_NQR_line_MHz": 7.22}, "S2": {"Vzz_1e21_V_per_m2": 2.28, "asymmetry": 0.68, "isotope": "33S", "quadrupole_coupling_size_MHz": 3.82, "highest_NQR_line_MHz": 2.05}, "S3": {"Vzz_1e21_V_per_m2": 3.77, "asymmetry": 0.89, "isotope": "33S", "quadrupole_coupling_size_MHz": 6.33, "highest_NQR_line_MHz": 3.56}, "S4": {"Vzz_1e21_V_per_m2": 1.06, "asymmetry": 0.53, "isotope": "33S", "quadrupole_coupling_size_MHz": 1.78, "highest_NQR_line_MHz": 0.931}, "S5": {"Vzz_1e21_V_per_m2": 11.9, "asymmetry": 0.02, "isotope": "33S", "quadrupole_coupling_size_MHz": 19.9, "highest_NQR_line_MHz": 9.97}}}, "structure": {"cell": {"a": 4.068, "b": 17.717, "c": 12.758}, "sites": [["Ba", "4a", 0, 0.1165, 0], ["Ba", "4a", 0, 0.1408, 0.3851], ["In", "4a", 0, 0.4532, 0.2435], ["Zr", "4a", 0, 0.2146, 0.6721], ["S", "4a", 0, 0.0549, 0.6334], ["S", "4a", 0, 0.2889, 0.0424], ["S", "4a", 0, 0.3145, 0.3112], ["S", "4a", 0, 0.3537, 0.6866], ["S", "4a", 0, 0.4926, 0.9157]], "relaxed_in": "r²SCAN+rVV10", "starting_structure": "a calculated one from the Alexandria database"}, "ground_state": {"method": "r²SCAN+rVV10", "program": "dft", "energy_above_hull_meV_per_atom": 87, "magnetic_order": "antiferromagnetic"}, "notes_on_the_results": {"notes": ["By Löwdin's projections, In's p orbital along the axis of Vzz holds 0.48 electrons, and the two across it 0.54 each on average. These counts move charge from anions to cations, so they compare only between sites with like neighbours, and to about 0.03 electron. In our tests an imbalance of under 0.2 electron followed the gradient poorly.", "At Ba1, Ba2, Zr, S1, S2, S3, S4 and S5, a coarser mesh of k-points may change the gradient by up to a quarter, or by 0.04 × 10²¹ V/m² where it is small.", "Where the asymmetry is near 1, Vzz's sign and axis say little."]}, "run_times": {"this_property": ["r²SCAN+rVV10 single point with electric field gradients, 2 runs (36 atoms, spin-polarised): 2.4 min (60 k-points) and 2.5 min (120 k-points) on 16 vCPUs (AMD EPYC).", "r²SCAN+rVV10 single point (36 atoms, 100 k-points, spin-polarised): 5.2 min on 16 vCPUs (AMD EPYC).", "Together these used 2.7 vCPU-hours."]}}